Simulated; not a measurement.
{"formula": "Fe14IrGe", "space_group": "Cmmm", "property": "Mössbauer parameters", "of": {"nucleus": "193Ir"}, "method": {"name": "r²SCAN", "program": "dft", "known_error": "These runs use the DFT code's usual PAW data, as the ground state did."}, "notes": ["The hyperfine field rests on the calculated magnetic order, leaves out its orbital and dipolar parts, which can be as large, and isn't given as a value. It has hardly been tested at this nucleus, and may be several times off.", "Spin–orbit coupling is left out, which can move the gradients at and beside Ir. In our tests it moved some heavy elements' by next to nothing, and Bi's in Bi₂Se₃ by over half.", "The gradients are those of the magnetic state, whose order, uneven filling of the orbitals or slight distortion can give a site a gradient or an asymmetry that the structure's symmetry forbids.", "The remaining notes are on the crystal's structure and ground state.", "r²SCAN puts the magnetic metals Cr, Fe and Co too low in energy beside many of their compounds, so one that has been made can seem unstable, most of all where that element is among its competing phases.", "The magnetic orders were compared without spin–orbit coupling, which is strong on Ir, and can change which is lowest.", "r²SCAN can give a metal moments that are too large, or that the real one lacks, and can choose the wrong order."], "structure": {"cell": {"a": 5.842, "b": 8.176, "c": 8.13}, "sites": [["Fe", "2a", 0, 0, 0], ["Fe", "2b", 0.5, 0, 0], ["Fe", "4e", 0.25, 0.25, 0], ["Fe", "4f", 0.25, 0.25, 0.5], ["Fe", "8n", 0, 0.248, 0.25], ["Fe", "8o", 0.2505, 0, 0.2422], ["Ir", "2c", 0.5, 0, 0.5], ["Ge", "2d", 0, 0, 0.5]], "relaxed_in": "r²SCAN", "starting_structure": "a calculated one from the Alexandria database"}, "values": {"sites": {"Ir": {"isomer_shift_mm_per_s": 0.94, "quadrupole_splitting_mm_per_s": 3.44, "Vzz_1e21_V_per_m2": 22.1, "asymmetry": 0.21, "Vzz_axis": "along a", "contact_hyperfine_field_T": null}}}, "ground_state": {"method": "r²SCAN", "program": "dft", "energy_above_hull_meV_per_atom": 27, "magnetic_order": "ferromagnetic"}, "notes_on_the_results": {"notes": ["The parameters are for atoms at rest. Velocities are for the γ ray of 73 keV. The splitting has the sign of eQVzz, for the ground level's tabulated quadrupole moment Q of +751 mb (Stone, IAEA, INDC(NDS)-0833, 2021).", "At Ir the calculation gives a contact hyperfine field of −165.5 T, counted as positive along the crystal's net spin moment.", "By Löwdin's projections in the DFT code, Ir's d orbitals hold 8.10 electrons, and dxy + dx²−y² − (dxz + dyz)/2 − dz² is +0.09, with z along the axis of Vzz. These counts move charge from anions to cations, so they compare only between sites with like neighbours, and to about 0.03 electron. A positive imbalance makes Vzz more positive, but uneven p orbitals, which aren't counted, often outweigh it.", "The isomer shift is against Ir metal, from the density at the nucleus by a straight line that is fitted to the measured shifts of 7 sites. So few sites make the known error itself unsure, and five of them are complex ions, which we calculated in salts of our own choice."]}, "run_times": {"this_property": ["r²SCAN single point with electric field gradients (16 atoms, 968 k-points, spin-polarised): 2.4 min on 16 vCPUs (Intel Xeon).", "r²SCAN single point with electric field gradients on a coarser k-mesh as a check (16 atoms, 500 k-points, spin-polarised): 92 s on 16 vCPUs (Intel Xeon).", "r²SCAN single point (16 atoms, 1,024 k-points, spin-polarised): 99 s on 16 vCPUs (AMD EPYC).", "Together these used 89 vCPU-minutes."]}}